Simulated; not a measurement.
{"material": "amorphous Sb₃₈Ge₂₅Te₃₇", "nominal_atomic_percent": {"Ge": 25.0, "Sb": 38.0, "Te": 37.0}, "how_its_cells_were_made": "A learned potential (a NEP) cooled 6 melts of about 100 atoms (starting temperature 1200 K) at 0.7 K/ps, under 0.3 GPa, and another, PET-MAD, annealed them. VASP, in r²SCAN+rVV10 without spin, then relaxed each glass's atoms and volume at 0 K. The melts were cooled under a load, which was chosen to bring six trial glasses near their measured densities. So fast a quench leaves more disorder than a real glass has, and the composition may really crystallise or unmix.", "cell": "Number 5 of 6. One cell's values scatter about the glass's.", "atoms_in_the_cell": {"Ge": 25, "Sb": 38, "Te": 37}, "structure": {"method": "A learned potential's quench, last relaxed in r²SCAN+rVV10 by our DFT code.", "cubic_cell_side_angstrom": 14.73, "positions_angstrom": {"Ge": [[3.14, 8.74, 11.27], [13.67, 12.77, 13.09], [4.81, 3.67, 14.36], [4.85, 6.03, 13.48], [9.81, 13.9, 8.02], [14.35, 7.94, 11.81], [12.24, 8.25, 13.08], [6.43, 14.23, 10.16], [7.91, 12.65, 2.49], [14.6, 7.83, 9.29], [4.14, 14.01, 6.94], [4.47, 8.01, 0.2], [10.51, 9.55, 1.72], [2.99, 14.13, 9.26], [0.16, 1.28, 13.86], [3.11, 14.56, 14.64], [3.39, 11.96, 0.05], [6.82, 4.95, 10.46], [12.14, 7.01, 7.03], [9.17, 0.57, 14.45], [13.91, 0.98, 10.08], [10.97, 4.11, 1.54], [6.27, 12.82, 6.31], [1.45, 10.43, 14.67], [3.2, 6.3, 11.7]], "Sb": [[5.17, 1.65, 6.05], [4.13, 5.91, 5.64], [11.24, 12.16, 4.56], [3.35, 4.32, 2.92], [5.53, 10.41, 14.11], [7.61, 5.86, 1.24], [0.43, 13.37, 4.92], [4.32, 5.1, 9.51], [10.61, 10.31, 12.42], [7.3, 2.47, 11.37], [4.98, 1.45, 12.82], [12.03, 3.61, 12.61], [4.63, 0.12, 2.24], [2.6, 11.92, 6.14], [13.88, 13.74, 7.54], [8.82, 5.17, 8.68], [2.23, 2.02, 4.37], [12.88, 8.56, 0.95], [3.76, 12.12, 2.74], [3.07, 3.47, 6.85], [6.2, 10.58, 2.74], [14.32, 3.16, 4.62], [12.28, 0.3, 2.05], [9.61, 1.41, 6.46], [0.84, 5.76, 12.83], [10.81, 14.49, 10.49], [10.32, 2.7, 10.4], [5.08, 7.46, 7.98], [10.6, 6.15, 12.89], [1.88, 8.0, 0.91], [1.02, 10.19, 12.05], [8.4, 6.28, 4.02], [13.89, 10.93, 4.08], [12.46, 7.45, 4.29], [5.53, 9.91, 11.23], [1.52, 7.19, 5.74], [13.88, 11.33, 1.03], [10.83, 6.75, 10.09]], "Te": [[10.26, 12.22, 1.26], [0.85, 14.27, 11.81], [2.38, 9.06, 3.49], [6.35, 10.33, 5.54], [6.96, 6.89, 12.21], [7.11, 1.82, 8.15], [6.74, 13.99, 0.53], [8.51, 13.6, 11.92], [4.4, 12.58, 11.2], [12.53, 11.69, 10.87], [8.69, 8.5, 0.25], [7.64, 12.39, 8.54], [7.21, 3.9, 4.94], [8.6, 3.11, 13.78], [10.12, 9.29, 4.33], [2.29, 3.52, 0.39], [9.77, 1.75, 2.25], [12.23, 0.33, 13.64], [7.88, 7.5, 7.37], [13.42, 9.33, 7.51], [0.34, 5.75, 3.56], [3.42, 1.94, 10.58], [0.91, 1.27, 7.99], [9.37, 9.16, 10.16], [0.74, 14.32, 1.21], [5.45, 7.23, 2.52], [13.52, 2.93, 1.83], [7.66, 14.3, 4.59], [5.99, 3.33, 2.09], [10.95, 4.98, 4.17], [1.18, 12.0, 8.67], [12.22, 0.38, 5.01], [14.39, 5.62, 7.82], [11.78, 2.63, 8.0], [14.39, 3.7, 11.08], [2.32, 8.68, 8.75], [11.23, 11.77, 7.36]]}}, "density": {"method": "The volume that VASP's r²SCAN+rVV10 gave after the learned potential's quench.", "known_error": "It was about 4% under the measured density in 32 chalcogenide glasses and films.", "g_per_cm3": 5.8}, "thermal_conductivity": {"method": "Calculated by the harmonic theory of Allen and Feldman, in r²SCAN+rVV10 without spin, by our plane-wave PAW DFT code. That relaxed the cell's atoms again at its volume, to 0.003 eV/Å, and found its force constants by perturbation theory, at 300 eV and Γ. They were interpolated to 4×4×4 wavevectors. The long-ranged forces of the Born charges are left out in this cell, where the filled and empty levels at that k-point, which may be a defect's, lie within 0.5 eV, and the levels there are smeared by 0.05 eV. A mode's diffusivity sums its couplings to the others by the heat flux, and we gave that sum's delta function a Gaussian's standard deviation of 0.3 meV, which is four spacings of the lower half of the modes. The modes have Bose–Einstein statistics, and the structure is frozen at every temperature. Anharmonicity, the long free paths of sound waves, any electrons' heat and a film's interfaces are left out.", "known_error": "It usually reads low, and it failed its check on changes. For about 35 chalcogenide glasses and films at room temperature, it gave a median of about 0.75 of the measured value, and 0.6 to 1.15 for eight in ten. Most bulk selenides read about 0.7, as did Ge₂Sb₂Te₅, the best-measured film, while one laboratory's films and two Te-rich glasses mostly read high. It followed the changes among bulk Ge–Ga–Se glasses, but among like tellurides it did worse than assuming none. Other temperatures are unchecked, and many such glasses soften or crystallise below 600 K.", "at_300_k_w_per_m_k": 0.163, "along_x_y_and_z_at_300_k_w_per_m_k": [0.173, 0.153, 0.162], "by_temperature_w_per_m_k": {"100 K": 0.153, "150 K": 0.159, "200 K": 0.161, "250 K": 0.162, "300 K": 0.163, "400 K": 0.163, "500 K": 0.163, "600 K": 0.164}}, "run_times": ["r²SCAN+rVV10 relaxation, perturbation theory and Allen–Feldman sums in our DFT code (100 atoms): 1,043 s on 16 vCPUs (AMD EPYC)."]}